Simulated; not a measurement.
{"subject": "Segregation of Al in place of Cu to the coincidence interface of Al-terminated θ-CuAl2(001) with TiN(001)", "series": ["Guests in place of Cu at the coincidence interface of Al-terminated θ-CuAl2(001) with TiN(001), in which the guest changes", "Al in place of Cu at the interfaces of CuAl2 (θ phase), in which the other material or the faces that meet changes"], "method": "Plane-wave PAW r²SCAN, at a cutoff of 510 eV, with no spin–orbit coupling, zero-point energy or entropy. The periodic cell has 136 sites and one guest for every 0.72 nm² of the interface, 8.5 Å from its images. Its size is fixed, and its second interface, whose atoms are held, is 15.1 Å away across the CuAl2. The learned potential PET-MAD proposed forms at the interface from 14 starts. r²SCAN relaxed 1 of those forms, mostly the likeliest to be lowest. The perfect crystal, in a cell of 96 sites, was searched likewise. A guest beside a vacancy wasn't tried, and a large one may lie lower there. Nor was it tried on the sites of the TiN or inside that, where it may lie lower. Relaxations ran to 0.015 eV/Å, looser than the program's default, on 5 k-points with a Gaussian smearing of 0.25 eV. Each energy is a single point on 35 k-points, at a smearing of 0.15 eV, with a search for lower electronic states, extrapolated to no smearing. In those the program solves a few k-points and interpolates to the rest, which isn't its default, and the search's trials take a coarser mesh. The other cells' meshes are about as dense. The other methods are such single points on r²SCAN's lowest structures, scaled to their own volume of CuAl2: PBEsol (480 eV, lengths × 1.0011) and RPBE (480 eV, lengths × 1.0199). Neighbours are an element's atoms up to 1.25 times as far as its nearest. A Bader charge is left out where the program warned that the basins are ill-defined. A segregation energy is a form's energy less that of the guest's lowest form in the perfect crystal, so a negative one means that the interface binds it. Whether the guest would dissolve or precipitate isn't tested.", "known_errors": "In our tests on 6 cases at interfaces, twice the area moved the lowest segregation energy by 0.04 eV on average (8% of the mean size, and at most 0.11 eV), and the change in the work of separation by 0.07 eV on average (8% of the mean size, and at most 0.18 eV). Harder searches on other potentials found a form over 0.05 eV lower, in the bulk or at the interface, in none of 20 random cases, and on the faces in 4 of 20. None of those tests had a compound wire or SiO2. ", "lab_check": "Too few measurements could be compared to pass or fail our segregation energies at interfaces. Against the only one, a loosely measured enthalpy at Al's interface with Al₂O₃, r²SCAN bound the guest too weakly, by 57% of the measured size.", "clean_interface": {"method": "r²SCAN", "surface_cells_of_wire_and_partner": [1, 4], "angle_between_their_shortest_lattice_vectors_deg": 0.0, "wire_strain_percent": 0, "partner_principal_strains_percent": [0.3, 0.3], "wire_thickness_A": 15.1, "partner_thickness_A": 8.5, "wire_atoms_in_a_full_layer": 12, "wire_atoms_added_at_the_interface": 0, "wires_outer_layers": [{"atoms": 8, "spacing_from_the_partners_first_layer_A": 2.02}, {"atoms": 4, "spacing_from_the_partners_first_layer_A": 3.23}], "pairs_across_the_interface": {"Al-N": {"shortest_A": 1.96, "within_2.3_A": {"pairs_per_nm2": 11.1, "mean_A": 1.96}}, "Al-Ti": {"shortest_A": 2.92, "within_3.37_A": {"pairs_per_nm2": 44.4, "mean_A": 2.97}}, "Cu-N": {"shortest_A": 3.82}, "Cu-Ti": {"shortest_A": 3.28, "within_3.5_A": {"pairs_per_nm2": 5.6, "mean_A": 3.28}}}, "work_of_separation_J_m2": 1.68, "work_of_adhesion_against_a_perfect_face_J_m2": 1.68, "work_of_parting_one_layer_within_the_wire_J_m2": 2.53, "found_by": "learned potentials' searches over translations and the number of the wire's formula units, with the lowest forms relaxed in r²SCAN. The orientation and termination were chosen, and the interface was kept sharp."}, "in_the_perfect_crystal": [{"form": "in place of Cu", "r²SCAN": {"site_without_the_guest": {"neighbours": "2 Cu at a mean 2.40 Å and 8 Al at a mean 2.56 Å", "Voronoi_volume_A3": 12.1}, "guest_to_neighbours_A": {"Cu": [2.37, 2.37], "Al": [2.66, 2.66, 2.66, 2.66, 2.66, 2.67, 2.67, 2.67]}, "guest_Voronoi_volume_A3": 13.3, "largest_move_of_the_host_A": 0.11, "guest_Bader_charge_e": 0.19}}], "at_the_interface": [{"form": "in place of Cu, 2.2 Å from the plane", "such_places_per_nm2": 5.55, "r²SCAN": {"site_without_the_guest": {"neighbours": "8 Al at a mean 2.55 Å, 1 Cu at a mean 2.51 Å and 1 Ti at a mean 3.28 Å", "Voronoi_volume_A3": 13.1}, "guest_to_neighbours_A": {"Cu": [2.39], "Al": [2.57, 2.57, 2.57, 2.57, 2.71, 2.71, 2.71, 2.71]}, "guest_Voronoi_volume_A3": 14.2, "largest_move_of_the_host_A": 0.13, "segregation_energy_eV": 0.32}}], "lowest_form": {"segregation_energy_eV": {"r²SCAN": 0.32, "PBEsol": 0.3, "RPBE": 0.29}, "agreement": "The methods agree on the sign. In r²SCAN, PBEsol and RPBE the guest prefers the bulk. They span 0.03 eV, or 9% of the largest."}, "cohesion": {"method": "The cell is parted between its two materials by 13 Å of vacuum, with a dipole correction, and relaxed. The change in the work of separation is the guest's energy on the faces less that in its lowest form at the interface (Rice and Wang's measure), so a positive one strengthens it and a negative one embrittles it. This is ideal brittle parting, with no plasticity, and it matters only as far as the guest gathers there. r²SCAN relaxed 1 of the potential's forms on the faces. The two materials stay joined at the cell's second interface.", "lab_check": "This sort missed its lab check, of the sign of a guest's effect on adhesion. With the guest in the lowest form that counted on either face, r²SCAN (in some cases r²SCAN+rVV10) had the right sign in 12 of 13 cases where it lowers a measured adhesion, and in 6 of 11 where it raises one (3 of 11 before we found values on oxides' faces unsound, and stopped counting them). With the guest kept on the wire's face those were 9 of 13 and 9 of 11. Most of the measurements are loose, and a bare face can be far more reactive than a real one.", "with_the_guest_on_the_face_of_the_wire": {"form": "in place of Cu, 0.6 Å beneath the outermost plane of the face of CuAl2, though open to the vacuum", "r²SCAN": {"site_without_the_guest": {"neighbours": "8 Al at a mean 2.54 Å and 1 Cu at a mean 2.46 Å", "Voronoi_volume_A3": 13.7}, "guest_off_that_site_A": 0.31, "guest_to_neighbours_A": {"Cu": [2.58], "Al": [2.61, 2.61, 2.61, 2.61, 2.79, 2.79, 2.79, 2.79]}, "largest_move_of_the_host_A": 0.28, "change_in_work_function_eV": -0.04, "segregation_energy_eV": 0.03}, "change_in_work_of_separation_eV_per_guest": {"r²SCAN": -0.29, "PBEsol": -0.25, "RPBE": -0.24}, "at_this_coverage": {"r²SCAN": {"J_m2": -0.06, "percent_of_the_clean_work": -3.8}}, "agreement": "The methods agree on the sign. In r²SCAN, PBEsol and RPBE it lowers the work of this parting, which may not be the easiest. They span 0.05 eV, or 17% of the largest."}, "with_the_guest_on_the_face_of_the_other_material": "No form there counted, so there's no value, though that parting may be the easier one."}, "structure": {"about": "The lowest form at the interface, relaxed in r²SCAN, in Å, from the guest outwards. The interface is normal to z.", "cell": [[6.001, 6.001, 0.0], [-6.001, 6.001, 0.0], [0.0, 0.0, 23.593]], "atoms": "Al 0.00 0.00 0.00; Cu 0.00 0.00 -2.39; Al 1.53 -1.53 1.38; Al -1.54 -1.52 1.38; Al 1.51 1.55 1.38; Al -1.54 1.53 1.38; Al -2.16 -0.96 -1.33; Al 0.96 -2.16 -1.34; Al 2.16 0.97 -1.33; Al -0.96 2.16 -1.33; Ti 0.00 0.00 3.42; N 1.50 -1.50 3.33; N -1.51 -1.50 3.34; N 1.50 1.51 3.34; N -1.51 1.51 3.33; Cu 3.00 -3.00 0.13; Cu -3.00 -2.99 0.13; Al -0.96 -3.95 -1.26; Al 3.96 -0.96 -1.27; Al -3.96 0.97 -1.26; Al 0.96 3.96 -1.27; Al -0.95 -2.04 -3.62; Al 2.05 -0.95 -3.63; Al 0.96 2.05 -3.62; Al -2.04 0.96 -3.63; Ti 2.99 0.00 3.43; Ti -0.01 -2.99 3.43; Ti -3.00 0.01 3.43; Ti 0.00 3.00 3.43; Cu 0.00 0.00 -4.82; Al 1.43 -4.44 1.35; Al 4.44 1.45 1.36; Cu 3.00 -2.99 -2.41; Cu -3.00 -2.99 -2.41; Al -4.46 -1.45 1.36; Al -1.46 4.46 1.36; Al -3.96 -0.95 -3.62; Al 0.96 -3.96 -3.62; Al 3.96 0.96 -3.62; Al -0.95 3.97 -3.62; Ti 3.00 -3.00 3.44; Ti -3.00 -3.00 3.44; N 0.00 0.01 5.47; N 1.50 -4.50 3.32; N -1.50 -4.50 3.32; N 4.50 -1.50 3.32; N -4.50 -1.49 3.32; Ti 1.50 -1.50 5.46; Ti -1.50 -1.49 5.46; Ti 1.50 1.51 5.46; Ti -1.50 1.51 5.46; Cu 6.00 0.00 0.15; N 0.00 -3.00 5.48; N 3.00 0.00 5.48; N -3.00 0.00 5.48; N 0.00 3.01 5.48; Cu -3.00 -2.99 -4.82; Cu 3.00 -2.99 -4.82; Al -2.03 -0.96 -6.03; Al 2.04 0.97 -6.03; Al -0.96 2.04 -6.03; Al 0.96 -2.03 -6.04; Cu 0.00 -6.00 -2.37; Ti 0.00 -6.00 3.43; N -3.00 -3.00 5.48; N 3.00 -3.00 5.48; Cu 0.00 0.01 -7.21; Ti 1.50 -4.50 5.45; Ti -1.50 -4.50 5.45; Ti 4.50 -1.49 5.45; Ti -4.50 -1.49 5.45; Al -0.96 -3.96 -6.03; Al -3.96 0.97 -6.02; Al 3.96 -0.96 -6.03; Al 0.96 3.97 -6.03; Ti 0.00 0.00 7.59; Cu 0.00 -6.00 -4.80; N -1.50 -1.49 7.62; N 1.50 -1.50 7.62; N -1.50 1.51 7.62; N 1.50 1.50 7.62; N 0.00 -6.00 5.48; Ti 0.00 -2.99 7.58; Ti -3.00 0.00 7.58; Ti 3.00 0.01 7.58; Ti 0.00 3.00 7.58; Cu -3.00 -3.00 -7.22; Cu 3.00 -3.00 -7.22; Ti -3.00 -3.00 7.58; Ti 3.00 -3.00 7.58; Al -0.95 -2.04 -8.42; Al 0.96 2.05 -8.42; Al -2.04 0.96 -8.42; Al 2.05 -0.95 -8.42; N -1.50 -4.49 7.62; N 1.50 -4.50 7.62; N 4.50 -1.49 7.62; N -4.50 -1.50 7.62; Al -3.95 -0.95 -8.42; Al 0.96 -3.95 -8.42; Al 3.96 0.96 -8.42; Al -0.95 3.97 -8.42; Cu 0.00 -5.99 -7.20; Cu 0.00 0.01 -9.60; Ti 0.00 -6.00 7.58; N 0.00 0.01 9.67; Ti -1.50 -1.48 9.69; Ti 1.50 -1.50 9.69; Ti -1.49 1.52 9.69; Ti 1.51 1.50 9.69; N 0.00 -2.99 9.65; N -3.00 0.01 9.65; N 3.00 0.01 9.65; N 0.00 3.01 9.65; Cu -3.00 -2.99 -9.61; Cu 3.00 -2.99 -9.61; N -3.00 -2.99 9.67; N 3.00 -2.99 9.67; Ti -1.49 -4.49 9.69; Ti -4.49 1.50 9.69; Ti 4.50 -1.49 9.69; Ti 1.50 4.50 9.69; Al -2.00 -0.99 -10.80; Al 1.00 -2.00 -10.80; Al -0.99 2.01 -10.80; Al 2.01 1.00 -10.80; Cu 0.00 -5.99 -9.60; N 0.00 -6.00 9.67; Al -0.99 -3.99 -10.80; Al -3.99 1.00 -10.80; Al 4.00 -0.99 -10.80; Al 1.00 4.00 -10.80; Cu 0.00 0.01 11.59; Cu -3.00 -2.99 11.59; Cu 3.00 -2.99 11.59; Cu 0.00 -6.00 11.59"}, "run_times": ["relaxations with the learned potential PET-MAD, which propose the guest's sites, 3 runs (96 to 136 atoms): 31 to 100 s each on 16 vCPUs (AMD EPYC, Intel Xeon).", "r²SCAN relaxation, 8 runs (96 to 136 atoms): 94 to 436 s each on 8 vCPUs (AMD EPYC, Intel Xeon).", "r²SCAN single point, with a search for lower electronic states, in the DFT code, 2 runs (96 atoms): 359 to 1,517 s each on 8 vCPUs (AMD EPYC, Intel Xeon).", "PBEsol stresses of the perfect crystal, for its lattice, in the DFT code (6 atoms): 51 s on 16 vCPUs (AMD EPYC).", "PBEsol single point, with a search for lower electronic states, in the DFT code, 2 runs (96 atoms): 186 to 201 s each on 8 vCPUs (AMD EPYC, Intel Xeon).", "RPBE stresses of the perfect crystal, for its lattice, in the DFT code (6 atoms): 49 s on 16 vCPUs (AMD EPYC).", "RPBE single point, with a search for lower electronic states, in the DFT code, 2 runs (96 atoms): 235 to 646 s each on 8 vCPUs (AMD EPYC, Intel Xeon).", "r²SCAN single point, with a search for lower electronic states, in the DFT code, 2 runs (136 atoms): 386 to 794 s each on 16 vCPUs (AMD EPYC).", "PBEsol single point, with a search for lower electronic states, in the DFT code, 2 runs (136 atoms): 305 to 371 s each on 16 vCPUs (AMD EPYC, Intel Xeon).", "RPBE single point, with a search for lower electronic states, in the DFT code, 2 runs (136 atoms): 371 to 401 s each on 16 vCPUs (AMD EPYC).", "r²SCAN single point, with a search for lower electronic states, in the DFT code, 2 runs (136 atoms): 48 to 49 s each on one H200.", "PBEsol single point, with a search for lower electronic states, in the DFT code, 2 runs (136 atoms): 26 to 27 s each on one H200.", "RPBE single point, with a search for lower electronic states, in the DFT code, 2 runs (136 atoms): 24 s each on one H200."]}